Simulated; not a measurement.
{"property": "core-level binding energies and their shifts (XPS)", "surface": "amorphous Ta₂O₅ with 4.7 OH per nm²", "species": "EtOH (ethanol), adsorbed whole. Its O is bonded to 1 Ta of the surface. Within the slab 1 Ta–O bond formed.", "structure_from": "r²SCAN+rVV10 in our DFT code relaxed it, after a search with a learned potential. It's the lowest structure found in which the adsorbate stays whole, and its reactions, which may lead lower, weren't searched for. In that functional it lies at -1.20 eV from the clean slab and the free adsorbate.", "series": ["Core levels after adsorption of water and the alcohols, ROH, on amorphous Ta₂O₅ with 4.7 OH per nm², changing the group R", "Core levels after adsorption of EtOH on hydroxylated amorphous oxides, changing the oxide"], "slab": "The slab was cut from a glass that the learned potential PET-MAD-S 1.6 quenched from the melt, and that r²SCAN+rVV10 relaxed to zero stress. Its lower part is held, and carries three split water molecules. That potential placed the water, and annealed the slab, and r²SCAN+rVV10 then chose among several forms. Here its cell has 67 O, 24 Ta, 18 H and 2 C in all, on 1.27 nm², which makes 0.79 of the added species per nm². This is one patch of 1.3 nm² of one glass, whose sites differ from each other and from other patches'. The clean face is metastable, as a rearranged form of a slab of 102 atoms lies about 1.0 eV lower in r²SCAN+rVV10.", "definition": "A binding energy is the energy that takes one electron out of that atom's core shell, with the other electrons relaxed and the nuclei held, as in the main line of an X-ray photoelectron spectrum (XPS). It counts from the clean face's vacuum level, with the substrate's own lines held where they are on the clean face, as spectra are aligned in practice. A measured spectrum counts from the sample's Fermi level, and so lies several eV lower, so it's the distances between the lines here, the substrate's included, that compare with one. A shift is this line less the other, so that a positive one is a higher binding energy. Its initial-state part is the change in the depth of the shell's Kohn–Sham level without a hole, and its final-state part is the rest, which is negative where the hole is better screened. Satellites, multiplets and vibrations are left out.", "method": "Plane-wave PAW DFT in VASP 6.6.1, in r²SCAN, HSE06 and PBEsol, all on that one structure, with a cutoff of 450 eV, real-space projectors, Gaussian smearing of 0.05 eV, the Γ point, and the Coulomb kernel cut off across the vacuum. The PAW files are O, Ta_pv, H and C. Each energy is the difference of two self-consistent total energies, with and without the hole (ΔSCF). The hole is spherical and has no spin, and the rest of the core is frozen. The runs have no spin. The electron leaves the slab. Our own classical correction turns the thin slab, with a hole in every cell, into a thick solid with one hole. It treats the hole as a charge in a layered dielectric (after Komsa and Pasquarello, Phys. Rev. Lett. 110, 095505, 2013), whose permittivity is the slab's own answer to a field in r²SCAN. With a hole the bands' fillings are held, with few or no empty bands, so VASP's warnings of too few bands and of their order are expected. The energy is minimised until a step gains under 3 meV, or for at most 16 steps (twice, if those still gain over 30), in PBEsol from the ground state's orbitals, and then in each other functional from the last one's. That aims at the state which grows out of the ground state, though where the hole pulls an empty level down, electrons can drift into it. Charges are Bader's, from critic2, and count the hole's own. They're only a rough guide to a shift, since a hole makes its atom's basin swell, and the border between two atoms of one element moves easily. So a species' gain of Bader electrons overstates what the hole draws from the slab, most of all where its atom is bonded to the surface. A bond here is a distance within about 0.4 Å of the sum of two covalent radii.", "scale": "The calculation gives only differences, so each functional is made to match one measured line of each element, which no shift depends on: O 1s at 539.9 eV in H2O gas (as given by Ozaki et al., 2016); C 1s at 290.84 eV in CH4 gas (as given by Wang and Chong, 2025); Ta 4f7/2 at 21.6 eV from the Fermi level in tantalum (as given by the X-Ray Data Booklet), with HSE06 made to match r²SCAN on TaCl5 gas instead. ", "known_errors": "Our lab check was on OH, water and small molecules on oxides, half of them on TiO₂. r²SCAN missed 14 measured shifts between two lines of one element in one sample by 0.30 eV on average, or 11% of their mean size (HSE06 by 0.31 eV and PBEsol by 0.29 eV), and by 1.1 at most, and had the right sign in 14 of the 14 of 0.2 eV or more. It missed 4 distances between lines of unlike elements by 0.34 eV on average, or 0.16% (HSE06 by 0.26 eV and PBEsol by 0.53 eV), and by 0.5 at most. That met our own marks. It had no case like this one, with such a species on this sort of substrate, so these values' errors may be larger. A transition metal's own line in a compound is less sure: r²SCAN missed 6 measured shifts of Ti, Cr, Fe and Co between gases by 0.45 eV on average, or 18% (HSE06 by 0.30 eV). The scale of Ta is set in a metallic crystal, and carries over to other materials less well. On such scales r²SCAN's binding energies of gases were off from measurements by -0.1 to +0.1 eV for Sn, -1.2 to -0.3 eV for Ti, -1.1 to -0.3 eV for Cr, +0.3 to +0.4 eV for Fe and +0.2 to +0.9 eV for Co (at most 0.3%), and no other element was tested. A distance between such a line and another element's has that error too, and shifts between like compounds should be surer. On the molecules by which we chose the PAW files, r²SCAN's shifts differed on average from those of all-electron PySCF, whose whole core relaxes, by 0.03 eV for O (2%; 8 molecules; 0.05 eV in the final-state part alone), 0.05 eV for C (1%; 10 molecules; 0.03 eV in the final-state part alone) and 0.19 eV for Ta (6%; 3 molecules; 0.07 eV in the final-state part alone). In tests on a few insulators and semiconductors, a line moved by 0.03 eV on average and 0.16 at most with the holes twice as far apart, at the same coverage (21 holes, in PBEsol); by 0.03 eV on average and 0.10 at most with a thicker slab (9 holes, in PBEsol); by 0.01 eV on average and 0.08 at most with a finer k-mesh (15 holes, in PBEsol); by 0.03 eV on average and 0.13 at most with a cutoff of 600 eV and exact projectors (9 holes, in r²SCAN). Between our thin slabs of one compound, the distance of the substrate's own lines from each other varies by up to about 0.4 eV (0.7 in SrTiO₃). No shift of a surface species from a free molecule was checked against measurements, and such a one also has the error of the face's vacuum level. The lines are for this coverage, and include the field of the species in the other cells. In three PBEsol tests outside metals, a quarter of the coverage moved a line by 0.14 to 0.37 eV, or 14 to 27% of the species' change to the vacuum level. A line also depends on its structure: bonds 0.02 Å shorter moved one molecule's Hf 4f by 0.22 eV.", "substrate": {"about": "Its own lines are of a hole on one atom near the clean slab's middle, which is only 6 Å under its outermost atoms, moved by their initial-state shifts to the mean of that element's atoms there.", "binding_energy_eV": {"Ta 4f7/2": {"r²SCAN": 31.09, "HSE06": 31.19, "PBEsol": 30.48}, "O 1s": {"r²SCAN": 535.23, "HSE06": 535.32, "PBEsol": 535.34}}, "standard_deviation_of_those_atoms'_levels_in_r²SCAN_eV": {"Ta": 0.24, "O": 0.39}, "electronic_permittivity_in_the_slab's_middle_in_r²SCAN": 4.7, "change_of_the_vacuum_level_from_the_clean_face's_in_r²SCAN_eV": 0.04}, "lines": [{"line": "O 1s", "atom": "O1", "which_is": "O in EtOH, bonded to H and C, and to Ta of the surface", "atoms_like_it_with_itself": 1, "bond_lengths_ang": {"H": [0.96], "C": [1.46], "surface Ta": [2.3]}, "height_over_the_clean_face's_outermost_heavy_atom_ang": -1.7, "binding_energy_eV": {"r²SCAN": 538.19, "HSE06": 538.23, "PBEsol": 538.19}, "shifts": [{"from": "the substrate's own line", "eV": {"r²SCAN": 2.96, "HSE06": 2.92, "PBEsol": 2.84}, "initial-state_part_in_r²SCAN_eV": 1.36, "final-state_part_in_r²SCAN_eV": 1.6}, {"from": "free EtOH's O bonded to H and C", "eV": {"r²SCAN": -0.57, "HSE06": -0.53, "PBEsol": -0.65}, "initial-state_part_in_r²SCAN_eV": 1.31, "final-state_part_in_r²SCAN_eV": -1.88}], "in_r²SCAN": {"bader_charge_without_and_with_the_hole_e": [-1.25, -0.8], "species'_gain_of_bader_electrons_with_the_hole": 0.16, "correction_for_the_hole's_images_already_included_eV": 2.4}}, {"line": "C 1s", "atom": "C2", "which_is": "C in EtOH, bonded to 2 H, O and C", "atoms_like_it_with_itself": 1, "bond_lengths_ang": {"H": [1.09, 1.09], "O": [1.46], "C": [1.5]}, "height_over_the_clean_face's_outermost_heavy_atom_ang": -1.4, "binding_energy_eV": {"r²SCAN": 291.11, "HSE06": 291.2, "PBEsol": 291.04}, "shifts": [{"from": "free EtOH's C bonded to 2 H, O and C", "eV": {"r²SCAN": -1.23, "HSE06": -1.18, "PBEsol": -1.31}, "initial-state_part_in_r²SCAN_eV": 0.21, "final-state_part_in_r²SCAN_eV": -1.44}], "in_r²SCAN": {"bader_charge_without_and_with_the_hole_e": [0.52, -0.59], "species'_gain_of_bader_electrons_with_the_hole": 0.13, "correction_for_the_hole's_images_already_included_eV": 2.46}}, {"line": "C 1s", "atom": "C3", "which_is": "C in EtOH, bonded to 3 H and C", "atoms_like_it_with_itself": 1, "bond_lengths_ang": {"H": [1.09, 1.09, 1.09], "C": [1.5]}, "height_over_the_clean_face's_outermost_heavy_atom_ang": -1.2, "binding_energy_eV": {"r²SCAN": 289.38, "HSE06": 289.41, "PBEsol": 289.33}, "shifts": [{"from": "free EtOH's C bonded to 3 H and C", "eV": {"r²SCAN": -1.36, "HSE06": -1.34, "PBEsol": -1.43}, "initial-state_part_in_r²SCAN_eV": -0.04, "final-state_part_in_r²SCAN_eV": -1.32}], "in_r²SCAN": {"bader_charge_without_and_with_the_hole_e": [0.02, -1.12], "species'_gain_of_bader_electrons_with_the_hole": 0.09, "correction_for_the_hole's_images_already_included_eV": 2.51}}, {"line": "Ta 4f7/2", "atom": "Ta4", "which_is": "surface Ta bonded to 5 O, and to O of the species", "atoms_like_it_with_itself": 1, "bond_lengths_ang": {"O": [1.88, 1.95, 1.96, 1.96, 1.99], "species O": [2.3]}, "height_over_the_clean_face's_outermost_heavy_atom_ang": -3.8, "binding_energy_eV": {"r²SCAN": 30.88, "HSE06": 30.96, "PBEsol": 30.28}, "shifts": [{"from": "the substrate's own line", "eV": {"r²SCAN": -0.21, "HSE06": -0.23, "PBEsol": -0.2}, "initial-state_part_in_r²SCAN_eV": -0.2, "final-state_part_in_r²SCAN_eV": -0.01}], "in_r²SCAN": {"bader_charge_without_and_with_the_hole_e": [2.94, 2.83], "correction_for_the_hole's_images_already_included_eV": 2.17}}, {"line": "O 1s", "atom": "O5", "which_is": "surface O bonded to H and 3 Ta", "atoms_like_it_with_itself": 1, "bond_lengths_ang": {"H": [0.97], "Ta": [2.26, 2.27, 2.41]}, "height_over_the_clean_face's_outermost_heavy_atom_ang": -2.6, "binding_energy_eV": {"r²SCAN": 536.74, "HSE06": 536.81, "PBEsol": 536.71}, "shifts": [{"from": "the substrate's own line", "eV": {"r²SCAN": 1.5, "HSE06": 1.49, "PBEsol": 1.37}, "initial-state_part_in_r²SCAN_eV": 0.59, "final-state_part_in_r²SCAN_eV": 0.91}], "in_r²SCAN": {"bader_charge_without_and_with_the_hole_e": [-1.3, -0.87], "correction_for_the_hole's_images_already_included_eV": 2.28}}, {"line": "Ta 4f7/2", "atom": "Ta6", "which_is": "surface Ta bonded to 6 O", "atoms_like_it_with_itself": 1, "bond_lengths_ang": {"O": [1.85, 1.9, 1.92, 1.95, 2.12, 2.41]}, "height_over_the_clean_face's_outermost_heavy_atom_ang": -3.8, "binding_energy_eV": {"r²SCAN": 31.05, "HSE06": 31.13, "PBEsol": 30.45}, "shifts": [{"from": "the substrate's own line", "eV": {"r²SCAN": -0.03, "HSE06": -0.06, "PBEsol": -0.03}, "initial-state_part_in_r²SCAN_eV": -0.11, "final-state_part_in_r²SCAN_eV": 0.08}], "in_r²SCAN": {"bader_charge_without_and_with_the_hole_e": [2.92, 2.81], "correction_for_the_hole's_images_already_included_eV": 2.18}}], "agreement_of_the_functionals": {"shifts_whose_sign_they_agree_on": 6, "shifts_whose_sign_they_disagree_on": 0, "other_shifts_within_0.1_eV_of_zero_in_one_or_more": 1, "their_mean_span": "0.09 eV, or 8% of the shifts' mean size"}, "clean_face's_top_atoms'_binding_energies_in_r²SCAN_eV": ["O bonded to H and Ta, 1.2 Å deep: 535.55", "O bonded to H and Ta, 0.3 Å deep: 537.35", "Ta bonded to 5 O, 3.6 Å deep: 30.95", "O bonded to H and 2 Ta, 1.8 Å deep: 536.95", "O bonded to 2 Ta, 3.0 Å deep: 535.31", "Ta bonded to 6 O, 2.8 Å deep: 30.89", "O bonded to 3 Ta, 2.8 Å deep: 535.59"], "structure": {"about": "In Å, with z along the outward normal. The atoms with lines are numbered, and the rest of the species and the slab's nearest atoms follow.", "cell_ang": [[11.128, 0.0, 0.0], [-0.443, 11.412, 0.0], [0.0, 0.0, 22.0]], "atoms": ["O1 0.00 0.00 0.00", "C2 -1.26 0.66 0.35", "C3 -2.32 -0.39 0.52", "Ta4 0.74 -0.76 -2.04", "O5 3.87 -2.96 -0.85", "Ta6 5.89 -2.43 -2.05", "H -2.06 -1.09 1.33", "H -2.46 -0.95 -0.40", "H -3.27 0.08 0.76", "H -1.51 1.37 -0.43", "H -1.08 1.21 1.28", "H 0.74 0.54 0.29", "H 4.21 -3.49 -0.12", "O 7.46 -1.60 -2.56", "O 1.46 -1.45 -3.64", "O 4.75 -0.91 -2.04", "O 5.40 -3.19 -3.74", "O -1.09 -0.31 -2.50", "O 6.46 -4.10 -1.21", "O 0.76 -2.54 -1.22", "O 0.86 1.12 -2.57", "O 2.35 -0.36 -0.92", "O 5.98 -1.68 -0.06", "Ta 1.91 -4.04 -1.18", "Ta 4.02 -0.78 -0.24", "O -1.94 2.74 -2.40", "H 3.03 -2.42 1.48", "O 2.56 -3.67 -2.95", "O 3.36 -5.52 -0.91", "O 3.50 -1.57 1.41", "O -0.34 3.79 -0.47", "O 1.94 -3.94 0.81", "H 6.24 -2.25 0.66", "O -1.27 -2.61 -3.53", "Ta -0.77 1.53 -3.53", "O -4.45 1.94 -1.48"]}, "run_times": ["the ground state of a slab in VASP, in PBEsol and then r²SCAN and then HSE06, with its answer to a field (111 atoms): 1,138 s on 16 vCPUs (Intel Xeon).", "a core hole of a slab in VASP, in PBEsol and then r²SCAN and then HSE06, 6 runs (111 atoms): 563 to 886 s each on 16 vCPUs (AMD EPYC, Intel Xeon)."]}